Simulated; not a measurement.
{"formula": "Na2Ba6Ru2V2O17", "space_group": "P6_3/mmc", "property": "refractive index and optical absorption", "method": {"name": "r²SCAN by independent particles, moved to HSE06's gap, without excitons, local fields, phonons or spin–orbit coupling", "program": "dft", "known_error": "We have no test on magnets, and in our tests on 54 other crystals with direct gaps over 1.2 eV, it missed the refractive index measured below the gap by 3% on average."}, "notes": ["In a magnet one shift for all transitions is crude, and those within an ion's own shell, which colour many such crystals, are missing. Its magnetic order, with its orbitals, has less symmetry than the given structure, and so adds to any difference between polarisations. Domains, or warmth, would average that part out.", "The onsets share the error of HSE06's gap. In our one test on a magnet of a 4d or 5d metal HSE06's gap was about 2 eV wider than the measured one, and in 44 magnetic insulators of 3d metals it missed by 0.7 eV on average.", "The remaining notes are on the crystal's structure and ground state.", "r²SCAN can choose the wrong magnetic order, or give one to a crystal that really has none."], "caution": "Some of these results are doubtful; see the notes after them.", "structure": {"cell": {"a": 5.848, "c": 29.7}, "sites": [["Na", "4e", 0, 0, 0.1244], ["Ba", "2a", 0, 0, 0], ["Ba", "2b", 0, 0, 0.25], ["Ba", "4f", "1/3", "2/3", 0.0929], ["Ba", "4f", "1/3", "2/3", 0.6793], ["Ru", "4f", "1/3", "2/3", 0.2047], ["V", "4f", "1/3", "2/3", 0.5524], ["O", "4f", "1/3", "2/3", 0.0046], ["O", "6h", 0.4874, 0.9748, 0.25], ["O", "12k", 0.1753, 0.3506, 0.5731], ["O", "12k", 0.1776, 0.3552, 0.1704]], "relaxed_in": "r²SCAN", "starting_structure": "a calculated one from the Materials Project"}, "values": {"refractive_index_at_long_wavelengths": 2.05, "electronic_permittivity": 4.22, "refractive_index_at_589_nm": 2.14, "refractive_index_at_589_nm_by_polarisation": {"across c": 2.11, "along c": 2.2}, "birefringence_at_long_wavelengths": 0.072, "birefringence_at_589_nm": 0.103, "abbe_number": 13, "onset_of_direct_absorption_at_1_per_μm_eV": 2.94, "onset_above_band_gap_eV": 0.04, "onset_of_direct_absorption_at_10_per_μm_eV": 3.06, "direct_absorption_at_589_nm_per_μm": 0, "efficiency_of_an_ideal_solar_cell_0.5_μm_thick_by_direct_absorption_percent": 4.3}, "ground_state": {"method": "r²SCAN", "program": "dft", "energy_above_hull_meV_per_atom": 0, "magnetic_order": "antiferromagnetic"}, "notes_on_the_results": {"notes": ["Every transition is moved up by 1.31 eV, which makes the least direct gap 2.91 eV, as in HSE06. That is also its band gap, to within 0.02 eV.", "The transition across r²SCAN's least direct gap is forbidden or nearly so: its Kane energy 2|p|²/m is under 0.01 eV. The first transition at that point whose mean Kane energy is 1 eV or more lies 1.34 eV higher.", "The polarisations' onsets lie close together: their spread, from where one reaches 1 per μm to where all do, is 0.08 eV.", "Up to 10 eV, the mean ε₂, smoothed by 0.1 eV, has 6 peaks, of which the lowest in energy and the most prominent are 2.1 at 3.2 eV, 2.2 at 4.6 eV, 4.0 at 6.2 eV and 6.4 at 8.8 eV.", "Sunlight (AM1.5G) offers 2.4 mA/cm² above the band gap of 2.90 eV, of which a film 500 nm thick on a mirror, with no reflection at its front, absorbs 1.8. With only the radiative loss of a perfect absorber with that gap, a film's efficiency would be 4.3%.", "The order of its spins splits polarisations that the given structure makes alike, so the spread of the onsets is unsure, and the birefringence may owe something to that order.", "The remaining notes are on the crystal's structure and ground state.", "Without a U, the gap in r²SCAN of a compound with moments on an open d shell can be several times too narrow.", "The ground state leaves out spin–orbit coupling, which is strong on Ru, and can change or remove the moments, and with them the order and any gap."]}, "run_times": {"this_property": ["HSE06 single point with band energies (116 atoms, 6 k-points, bands at 3 k-points, spin-polarised): 9.0 min on 32 vCPUs (AMD EPYC).", "r²SCAN single point with independent-particle optics (116 atoms, 24 k-points, 12-point k-mesh for the optics, 1,039 bands, k·p interpolation between the k-points, spin-polarised): 14 min on 16 vCPUs (AMD EPYC).", "r²SCAN single point with independent-particle optics (116 atoms, 24 k-points, 1 k-point for the optics, 366 empty bands, spin-polarised): 25 min on 16 vCPUs (AMD EPYC).", "Together these used 15 vCPU-hours."]}}